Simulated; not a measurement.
{"formula": "TaB2", "space_group": "P6/mmm", "property": "sound speeds, the Debye temperature, and rough estimates of the thermal conductivity", "method": {"name": "Christoffel's equation for sound, starting from the crystal as relaxed in MS2", "program": "VASP 6.6.1", "run_in": "MS2", "by_quantity": ["Debye temperature, longitudinal speed of sound, transverse speed of sound: MS2, from the elastic constants"], "in_general": "The elastic constants, from strained cells in the ground state's own method, give the speeds and the Debye temperature. Cahill's model gives the conductivity of a glass, and Slack's formula a rough one for the crystal, with no scattering calculated and the anharmonicity guessed from Poisson's ratio. In our test on 51 measured crystals, with r²SCAN's elastic constants, Slack's was typically off by a factor of 2.6, either way. The ground state's own program gives the stresses. Our own scripts fit the elastic constants to them, and apply the published formulas."}, "structure": {"cell": {"a": 3.059, "c": 3.346}, "sites": [["Ta", "1a", 0, 0, 0], ["B", "2d", "1/3", "2/3", 0.5]], "relaxed_in": "MS2", "starting_structure": "a measured one from the Crystallography Open Database"}, "values": {"longitudinal_sound_speed_of_a_polycrystal_in_km/s": 6.92, "shear_sound_speed_of_a_polycrystal_in_km/s": 4.08, "Debye_mean_of_the_sound_speeds_in_km/s": 4.49, "highest_sound_speed_in_any_direction_in_km/s": 7.25, "lowest_sound_speed_in_any_direction_in_km/s": 3.39, "acoustic_impedance_of_a_polycrystal_in_MRayl": 85.9, "Debye_temperature_from_the_elastic_constants_in_K": 642, "least_lattice_thermal_conductivity_at_300_K_by_Cahill's_model_in_W/(m_K)": 1.5, "lattice_thermal_conductivity_at_300_K_by_Slack's_formula_in_W/(m_K)": null}, "notes_on_the_results": {"notes": ["Sound, from the elastic constants by VASP's MS2: in a polycrystal 6.92 km/s lengthwise and 4.08 in shear, from a bulk modulus of 320 GPa, a shear modulus of 206 GPa and a density of 12.41 g/cm³. Its acoustic impedance is 85.9 MRayl.", "The three waves' speeds in km/s are 7.23, 4.56 and 4.26 along a; 5.79, 4.26 and 4.26 along c. Over all directions they range from 3.39 to 7.25.", "Debye temperature: 642 K, from a mean speed of 4.49 km/s, which is over the single crystal's directions and weights the slowest waves most.", "Cahill's model gives 1.50 W/(m K) at 300 K for the conductivity that its lattice would have as a glass, which is roughly the least that it could have.", "In MS2 it is a metal, whose electrons carry and scatter heat, so Slack's estimate is left out."]}, "run_times": {"this_calculation": ["The learned potential PET-OMat, finite-difference Hessian to precondition DFT's relaxation, 4 runs (3 atoms): 1 to 12 s each on 4 vCPUs (Intel Xeon), summing to 23 s.", "VASP, MS2 relaxation in a fixed cell for the elastic constants, 4 runs (3 atoms, 12,672 k-points): from 32 s (1 step) to 4.9 min (2 steps) on 16 vCPUs, summing to 10 min.", "Together these used 2.7 vCPU-hours."]}}